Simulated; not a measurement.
{"formula": "Ca2Rh3IrSb4", "space_group": "P-4m2", "property": "band gap", "method": {"name": "HSE06, without phonons or spin–orbit coupling", "program": "dft", "known_error": "In our tests HSE06 closed several narrow gaps, of up to 0.3 eV, and an optical one of 0.75 eV. A zero can also be false where the real crystal has a lower symmetry."}, "caution": "Some of these results are doubtful; see the notes after them.", "values": {"band_gap_eV": 0.0}, "structure": {"cell": {"a": 4.433, "c": 10.78}, "sites": [["Ca", "2g", 0, 0.5, 0.2453], ["Rh", "1a", 0, 0, 0], ["Rh", "2g", 0, 0.5, 0.6282], ["Ir", "1b", 0.5, 0.5, 0], ["Sb", "1c", 0.5, 0.5, 0.5], ["Sb", "1d", 0, 0, 0.5], ["Sb", "2g", 0, 0.5, 0.8665]], "relaxed_in": "r²SCAN", "starting_structure": "a calculated one from the Alexandria database"}, "ground_state": {"method": "r²SCAN", "program": "dft", "energy_above_hull_meV_per_atom": 66, "band_gap_eV": 0.0, "band_gap_with_spin_orbit_eV": 0.0, "magnetic_order": "ferromagnetic", "kind_of_order_is_decided_in_this_method": false}, "notes_on_the_results": {"notes": ["HSE06 loses the moments that r²SCAN has, so its result is for a state without any.", "The remaining notes are on the crystal's structure and ground state.", "The magnetic order is undecided, since the lowest states are too close to rank with confidence. DFT often gives a metal weak moments that the real one lacks, so this one's may not be real."]}, "run_times": {"this_property": ["HSE06 single point with band energies (10 atoms, 72 k-points, bands at 8 k-points, spin-polarised): 2.5 min on 16 vCPUs (Intel Xeon)."]}}